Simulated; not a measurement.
{"formula": "KSrYWO6", "space_group": "F-43m", "property": "electric field gradients and quadrupole couplings", "method": {"name": "r²SCAN", "program": "dft", "known_error": "In our tests on 74 crystals, 83 quadrupole couplings of various elements lay typically 10% from the measured ones, and within 25% four times in five, though small ones can be far off."}, "notes": ["The gradients are for atoms at rest. Vzz is the tensor's principal value of largest size. A coupling is the size of eQVzz/h, for the isotope's tabulated quadrupole moment Q (Stone, IAEA, INDC(NDS)-0833, 2021).", "Spin–orbit coupling is left out, which can move the gradients at and beside W. In our tests it moved some heavy elements' by next to nothing, and Bi's in Bi₂Se₃ by over half.", "The remaining notes are on the crystal's structure and ground state.", "The gap in r²SCAN is typically 20 to 30% too narrow, by our tests."], "caution": "Some of these results are doubtful; see the notes after them.", "values": {"sites": {"K": {"Vzz_1e21_V_per_m2": 0.0}, "Sr": {"Vzz_1e21_V_per_m2": 0.0}, "Y": {"Vzz_1e21_V_per_m2": 0.0}, "W": {"Vzz_1e21_V_per_m2": 0.0}, "O": {"Vzz_1e21_V_per_m2": -1.55, "asymmetry": 0.81, "Vzz_axis": "along ⟨110⟩", "isotope": "17O", "quadrupole_coupling_size_MHz": 0.959, "highest_NQR_line_MHz": 0.261}}}, "structure": {"cell": {"a": 8.275}, "sites": [["K", "4a", 0, 0, 0], ["Sr", "4b", 0.5, 0.5, 0.5], ["Y", "4c", 0.25, 0.25, 0.25], ["W", "4d", 0.75, 0.75, 0.75], ["O", "24g", 0.5182, 0.25, 0.25]], "relaxed_in": "r²SCAN", "starting_structure": "a calculated one from the Materials Project"}, "ground_state": {"method": "r²SCAN", "program": "dft", "energy_above_hull_meV_per_atom": 28, "magnetic_order": "none"}, "notes_on_the_results": {"notes": ["By Löwdin's projections, O's p orbital along the axis of Vzz holds 1.71 electrons, and the two across it 1.65 each on average. These counts move charge from anions to cations, so they compare only between sites with like neighbours, and to about 0.03 electron. In our tests an imbalance of under 0.2 electron followed the gradient poorly.", "Where the asymmetry is near 1, Vzz's sign and axis say little."]}, "run_times": {"this_property": ["r²SCAN single point with electric field gradients (10 atoms, 7×7×7 k-mesh): 15 s on 4 vCPUs (Intel Xeon).", "r²SCAN single point (10 atoms, 7×7×7 k-mesh): 6 s on 4 vCPUs (AMD EPYC).", "Together these used 84 vCPU-seconds."]}}